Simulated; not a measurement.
{"formula": "Rh2CuGa", "space_group": "P4/mmm", "property": "Bader charges", "method": {"name": "r²SCAN, with Bader's analysis of the density", "program": "our DFT code", "known_error": "In our tests on over 100 crystals, our DFT code's and VASP's mean charges of an element differed by 0.01 e in the median, and by about 0.3 e at most, in perchlorates, where our DFT code's match a calculation with all the electrons."}, "notes": ["A Bader charge is not an oxidation state: in a salt it's usually smaller, and in an alloy it also counts how the atoms share the space.", "Our own script averages the atoms' charges, and gives any maximum of the density on a bond between two like atoms of a non-metal or metalloid to those atoms.", "Electrons between the atoms, as in an electride, count as an atom's unless the density has a maximum there."], "caution": "The crystal's structure or ground state is in some doubt; see the notes after the results.", "structure": {"cell": {"a": 4.193, "c": 2.972}, "sites": [["Rh", "2e", 0, 0.5, 0.5], ["Cu", "1a", 0, 0, 0], ["Ga", "1c", 0.5, 0.5, 0]], "relaxed_in": "r²SCAN", "starting_structure": "a calculated one from the Alexandria database"}, "values": {"mean_charges_e": {"Rh": -0.44, "Cu": 0.23, "Ga": 0.66}, "mean_basin_volumes_Å3": {"Rh": 15.6, "Cu": 10.4, "Ga": 10.6}}, "ground_state": {"method": "r²SCAN", "program": "our DFT code", "energy_above_hull_meV_per_atom": 38, "magnetic_order": "none"}, "notes_on_the_results": {"notes": ["The remaining notes are on the crystal's structure and ground state.", "Another structure of this formula, one from the Materials Project in space group Fm-3m, lies 20 meV per atom below the crystal."]}, "run_times": {"this_property": ["Our DFT code, r²SCAN single point with Bader charges (4 atoms, 3,872 k-points): 32 s on 4 vCPUs (Intel Xeon)."]}}